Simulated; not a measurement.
{"formula": "MgCo2IrC", "space_group": "P4/mmm", "property": "magnetic ground state among collinear orders", "method": {"name": "r²SCAN", "program": "dft", "known_error": "On metals of V to Ni other than oxides and halides in our tests, it told rightly whether a magnet has a net moment or is an antiferromagnet in 82 of 96, made strong magnets' net moments 14% too large on average, and gave moments to 13 of 22 that have no magnetic order. Its competing phases and elements may have used any of our builds. Put on one zero, their energies agreed within 0.13 meV per atom in nine of ten, but about one magnetic run in fifty ended in another state."}, "notes": ["The moments are spins alone, and a site's is that within a sphere whose radius is about 0.4 of its atom's shortest bond.", "The values with spin–orbit coupling rest on a further run, with no atom moved and the spins started along c. All the others leave it out.", "r²SCAN puts the magnetic metals Cr, Fe and Co too low in energy beside many of their compounds, so one that has been made can seem unstable, most of all where that element is among its competing phases.", "Plain r²SCAN's moments in the antiferromagnetic metals that we tested were about right where the measured ones are large, but 1 to 2 μB too high where those are about 2 μB or less. Plain r²SCAN also gives moments, small or large, to many metals that have no magnetic order."], "caution": "Some of these results are doubtful; see the notes after them.", "structure": {"cell": {"a": 3.854, "c": 3.993}, "sites": [["Mg", "1a", 0, 0, 0], ["Co", "2e", 0, 0.5, 0.5], ["Ir", "1c", 0.5, 0.5, 0], ["C", "1d", 0.5, 0.5, 0.5]], "relaxed_in": "r²SCAN", "starting_structure": "a calculated one from the Alexandria database"}, "values": {"magnetic_order": "antiferromagnetic", "kind_of_order_is_decided_in_this_method": true, "net_moment_μB_per_formula_unit": 0.0, "site_moments_μB": {"Co": [1.4, -1.4]}, "with_spin_orbit": {"sizes_of_spin_moments_μB": {"Co": 1.39}}, "without_it_on_the_same_k_points": {"sizes_of_spin_moments_μB": {"Co": 1.4}}, "list_of_orders": [{"order": "the ground state's order (spins opposed in none of the Co–Co pairs at 2.72 Å, none of the bridged Co–Co pairs at 3.85 Å and all of the Co–Co pairs at 3.99 Å)", "energy_meV_per_magnetic_atom": -69}, {"order": "parallel spins", "energy_meV_per_magnetic_atom": 0}, {"order": "spins opposed in half of the Co–Co pairs at 2.72 Å, all of the bridged Co–Co pairs at 3.85 Å and none of the Co–Co pairs at 3.99 Å", "energy_meV_per_magnetic_atom": 21}, {"order": "spins opposed in all of the Co–Co pairs at 2.72 Å, none of the bridged Co–Co pairs at 3.85 Å and all of the Co–Co pairs at 3.99 Å", "energy_meV_per_magnetic_atom": 100}]}, "ground_state": {"method": "r²SCAN", "program": "dft", "energy_above_hull_meV_per_atom": 107}, "notes_on_the_results": {"notes": ["By their coarse meshes of k-points, the list's energies can be several meV off.", "Spins are parallel out to 3.85 Å, and opposed in all of the Co–Co pairs at 3.99 Å and in all at 4.83 Å. The spins form alternating (001) layers, 4.0 Å apart.", "This is the lowest state found from nine collinear starts. The list's distances and energies, per Co, are from rougher runs with fewer k-points, on the structure relaxed from parallel spins. With the two compared states relaxed and with the full k-points, this state lies 70 meV per Co below parallel spins. The list leaves out further states, from +86 up."]}}